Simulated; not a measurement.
{"formula": "Ba2GaSb2", "space_group": "Ibam", "property": "Bader charges", "method": {"name": "r²SCAN+rVV10, with Bader's analysis of the density", "program": "our DFT code", "known_error": "In our tests on over 100 crystals, our DFT code's and VASP's mean charges of an element differed by 0.01 e in the median, and by about 0.3 e at most, in perchlorates, where our DFT code's match a calculation with all the electrons."}, "notes": ["A Bader charge is not an oxidation state: in a salt it's usually smaller, and in an alloy it also counts how the atoms share the space.", "Our own script averages the atoms' charges, and gives any maximum of the density on a bond between two like atoms of a non-metal or metalloid to those atoms.", "Electrons between the atoms, as in an electride, count as an atom's unless the density has a maximum there.", "The values leave out spin–orbit coupling."], "structure": {"cell": {"a": 7.193, "b": 14.219, "c": 7.082}, "sites": [["Ba", "8j", 0.2029, 0.3628, 0], ["Ga", "4a", 0, 0, 0.25], ["Sb", "8j", 0.2104, 0.1146, 0]], "relaxed_in": "r²SCAN+rVV10", "starting_structure": "a calculated one from the Alexandria database"}, "values": {"mean_charges_e": {"Ba": 1.28, "Ga": 0.04, "Sb": -1.3}, "mean_basin_volumes_Å3": {"Ba": 30.8, "Ga": 20.1, "Sb": 49.7}}, "ground_state": {"method": "r²SCAN+rVV10", "program": "our DFT code", "energy_above_hull_meV_per_atom": 63, "magnetic_order": "none"}, "run_times": {"this_property": ["Our DFT code, r²SCAN+rVV10 single point with Bader charges (10 atoms, 245 k-points): 16 s on 16 vCPUs (AMD EPYC)."]}}